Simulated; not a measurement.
{"formula": "Pb3Yb4O12", "space_group": "P-1", "property": "refractive index and optical absorption", "method": {"name": "r²SCAN by independent particles, moved to HSE06's gap, without excitons, local fields, phonons or spin–orbit coupling", "program": "dft", "known_error": "We have no test on compounds of ytterbium, and in our tests on 54 other crystals with direct gaps over 1.2 eV, it missed the refractive index measured below the gap by 3% on average."}, "notes": ["Spin–orbit coupling, which is left out, splits a partly filled f shell, and may change the gap and this spectrum markedly.", "The onsets share the error of HSE06's gap. We have no test on such magnets, and in our tests on 44 magnetic insulators of 3d metals HSE06 missed the measured gap by 0.7 eV on average.", "The remaining notes are on the crystal's structure and ground state.", "r²SCAN binds trivalent Yb too weakly, by about 0.6 eV for each Yb atom beyond its usual error, and divalent YbCl₂ by 0.4, in our tests against measurement. It also puts Yb's filled 4f levels too high, which narrows the gap of a compound of divalent Yb or closes it.", "Beside the open 4f shell of trivalent Ce, Eu or Yb, the gap in r²SCAN usually opens at the 4f levels, and was 4 to 8 times too narrow in our tests on five oxides.", "With spin–orbit coupling a gap in r²SCAN is usually too narrow, so it needn't be nearer the real one than the gap without.", "r²SCAN can choose the wrong magnetic order, or give one to a crystal that really has none."], "caution": "Some of these results are doubtful; see the notes after them.", "values": {"refractive_index_at_long_wavelengths": 2.17, "electronic_permittivity": 4.7, "refractive_index_at_589_nm": 2.28, "refractive_index_at_589_nm_by_polarisation": {"at 23° from c": 2.24, "at 27° from a": 2.3, "at 30° from b": 2.3}, "birefringence_at_long_wavelengths": 0.062, "birefringence_at_589_nm": 0.063, "abbe_number": null, "onset_of_direct_absorption_at_1_per_μm_eV": 2.62, "onset_above_band_gap_eV": 0.11, "onset_of_direct_absorption_at_10_per_μm_eV": 3.37, "direct_absorption_at_589_nm_per_μm": 0, "efficiency_of_an_ideal_solar_cell_0.5_μm_thick_by_direct_absorption_percent": 9.5}, "structure": {"cell": {"a": 6.36, "b": 6.418, "c": 6.599, "alpha": 100.44, "beta": 98.74, "gamma": 99.42}, "sites": [["Pb", "1a", 0, 0, 0], ["Pb", "2i", 0.1492, 0.6017, 0.3232], ["Yb", "2i", 0.3045, 0.1313, 0.6101], ["Yb", "2i", 0.3967, 0.6997, 0.8628], ["O", "2i", 0.0461, 0.675, 0.8953], ["O", "2i", 0.0761, 0.9239, 0.3163], ["O", "2i", 0.1785, 0.4242, 0.5805], ["O", "2i", 0.3193, 0.0645, 0.9369], ["O", "2i", 0.4238, 0.8169, 0.5731], ["O", "2i", 0.4238, 0.5871, 0.1736]], "relaxed_in": "r²SCAN", "starting_structure": "a guess, made by putting other elements into another crystal's structure, and relaxing or resizing it with learned potentials"}, "ground_state": {"method": "r²SCAN", "program": "dft", "energy_above_hull_meV_per_atom": 0, "magnetic_order": "antiferromagnetic", "kind_of_order_is_decided_in_this_method": false}, "notes_on_the_results": {"notes": ["The shift to HSE06's gap, of 1.69 eV, is probably set by d or f levels. It would then be false for the other transitions, and this spectrum far from the real one.", "Every transition is moved up by 1.69 eV, which makes the least direct gap 2.60 eV, as in HSE06. The band gap in HSE06 is 2.51 eV, and without phonons nothing is absorbed between the two.", "The transition across r²SCAN's least direct gap is forbidden or nearly so: its Kane energy 2|p|²/m is under 0.01 eV. No transition at that point up to 3.0 eV higher has a mean Kane energy of 1 eV.", "Some polarisation reaches 1 per μm at 2.60 eV, and at 2.72 eV all of them do, a spread of 0.12 eV. The first polarisation lies at 43° from c and the last at 21° from a, 83° apart.", "Up to 10 eV, the mean ε₂, smoothed by 0.1 eV, has peaks of 3.6 at 5.2 eV, 4.1 at 8.8 eV and 4.1 at 9.5 eV.", "The mean index rises by 0.1417 from 656 to 486 nm, for an Abbe number of 9.0, which doesn't count, since the crystal absorbs at or near those wavelengths.", "Sunlight (AM1.5G) offers 6.1 mA/cm² above the band gap of 2.51 eV, of which a film 500 nm thick on a mirror, with no reflection at its front, absorbs 4.7 by direct transitions. With only the radiative loss of a perfect absorber with that gap, a film's efficiency would be 9.5%. That is as uncertain as the absorption near the edge.", "The shift exceeds the gap that it corrects, so the strength of the absorption near the edge is uncertain. Where that absorption is strong, the index is uncertain too, even at long wavelengths. In a magnet one shift for all transitions is crude, and those within an ion's own shell, which colour many such crystals, are missing. With Pb, spin–orbit coupling could lower the edge by anything from almost nothing to about 1.2 eV, and no value from this spectrum is corrected for that. If p, d or f levels of Pb form a band edge, spin–orbit coupling mixes them, which can brighten a weak or forbidden transition, though not one that parity forbids, and can shrink the spread between polarisations. r²SCAN misplaces the f levels of Yb, so the transitions from or to them are unreliable.", "The remaining notes are on the crystal's structure and ground state.", "The magnetic order is undecided, since the lowest states are too close to rank with confidence.", "The ground state's band edges weren't searched for again with spin–orbit coupling, so its gap with that may be too wide."]}, "run_times": {"this_property": ["HSE06 single point with band energies (38 atoms, 18 k-points, bands at 9 k-points, spin-polarised): 38 min on 32 vCPUs (Intel Xeon).", "r²SCAN single point with independent-particle optics, 2 runs (38 atoms, 84 k-points, spin-polarised): 16 min (1 k-point for the optics, 89 empty bands) and 77 min (151 empty bands, k·p interpolation between the k-points) on 16 vCPUs (Intel Xeon).", "Together these used 45 vCPU-hours."]}}